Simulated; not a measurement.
{"formula": "Rh4BiSb12", "space_group": "Im-3", "property": "optical response and colour of a metal", "method": {"name": "r²SCAN", "program": "dft", "known_error": "In our tests on 21 metals, its reflectance near 633 nm missed the measured one by 4 percentage points in the median, but by 19 to 28 in copper, TiN and AuAl₂, and in an earlier test by 38 in VN."}, "notes": ["The spectrum is that of independent particles, without local fields or spin–orbit coupling. The free electrons' damping isn't calculated, but taken as 0.1 eV. The transitions between bands are smeared by 0.1 eV, and their lifetimes, which would smooth peaks and dips, are left out.", "A reflectance is a flat surface's at normal incidence, and the colour is that of its mirror reflection in daylight. They and ε are means over polarisations. The film is free-standing and has that mean ε, and the sunlight is AM1.5G. The sphere is far smaller than the wavelength, and a value for a range is a mean over photon energy.", "The lowest plasmon is taken as the first energy at which ε₁ rises through zero with an ε₂ under 2, or under 5 if that zero is sharp. The strongest peak of energy loss can lie far higher. Over 8 eV ε₁ often grazes zero, so the plasmon can be many eV wide, and another zero could have counted. Its energy hasn't been tested against measurement."], "values": {"unscreened_plasma_energy_of_free_electrons_eV": 3.21, "lowest_plasmon_eV": 16.17, "interband_onset_eV": null, "reflectance_percent": {"450 nm": 58, "550 nm": 55, "633 nm": 53, "650 nm": 53}, "permittivity_at_633_nm": {"ε1": 14, "ε2": 25}, "interband_ε2": {"0.5 eV": 11, "0.75 eV": 15, "1 eV": 27, "1.25 eV": 25, "1.5 eV": 21, "2 eV": 25, "3 eV": 27, "5 eV": 8.5}, "colour_CIELAB": {"L*": 79, "a*": -1, "b*": -3, "C*": 3}, "sunlight_absorbed_by_an_opaque_piece_percent": 46, "daylight_through_a_10_nm_film_percent": 15, "absorption_of_a_small_sphere_in_water_um2_per_um3": {"400 to 700 nm": 8.0, "700 to 1350 nm": 3.5}, "mean_interband_ε2_from_800_to_2500_nm": 21}, "structure": {"cell": {"a": 9.379}, "sites": [["Rh", "8c", 0.25, 0.25, 0.25], ["Bi", "2a", 0, 0, 0], ["Sb", "24g", 0, 0.1535, 0.337]], "relaxed_in": "r²SCAN", "starting_structure": "a calculated one from the Alexandria database"}, "ground_state": {"method": "r²SCAN", "program": "dft", "energy_above_hull_meV_per_atom": 87, "magnetic_order": "none"}, "notes_on_the_results": {"notes": ["The mean ε₁ first rises through zero at 0.58 eV, but with an ε₂ of 16 that is too damped to count as a plasmon. The lowest zero that is sharp, or has little loss, is the plasmon at 16.17 eV.", "Up to 8 eV, the mean ε₂ of the transitions between bands has local peaks of 28 at 1.1 eV and 30 at 2.4 eV. It is already over 1 at 0.3 eV, the lowest energy that is looked at, so no onset is given. A clear window, in which it stays under 1 just above the plasmon, is looked for only where the plasmon lies under 5 eV.", "The absorption of a small sphere of it in water has no strong, clear peak between 0.5 and 5 eV, but rises to 57 μm² per μm³ by 5 eV. The sphere's plasmon needs ε₁ near −3.5 and a small ε₂."]}, "run_times": {"this_property": ["r²SCAN single point with independent-particle optics (17 atoms, 6×6×6 k-mesh, 268 bands, k·p interpolation between the k-points): 79 s on 4 vCPUs (AMD EPYC)."]}}